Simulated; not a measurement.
{"formula": "Tl6SeI4", "space_group": "P4/mnc", "property": "relaxed structure and ground state", "method": {"name": "r²SCAN+D4", "program": "dft", "in_general": "The crystal is relaxed with density functional theory in a plane-wave PAW code, using r²SCAN+D4, with spin. That is r²SCAN, a meta-GGA functional, with the D4 correction for dispersion forces. DFT starts from a learned potential's guess (PET-MAD or PET-OMat) where that lies near the starting structure, and from the starting structure too where the guess goes far. A few collinear magnetic orders are tried wherever a moment survives, and the relaxation keeps the starting symmetry unless such an order lowers it. All this is at 0 K, for perfectly ordered crystals, without zero-point energy, spin–orbit coupling or a Hubbard U. D4 adds an attraction between pairs of atoms, whose strength goes by their elements, their numbers of neighbours and their estimated charges, and a term for triples. For many elements the pairs' strength can change abruptly with the number of neighbours, which put steps of up to 40 meV per atom in the energies of their measured crystals as we scaled the cells. Such steps turned up with Be, Na, Mg, K, Ca, Cr, Mn, Fe, Co, Ni, Rb, Sr, Tc, Ru, Pd, In, Sn, Cs, Ba, Eu, Re, Os, Tl and Pb, though seldom with some of them. Smaller ones, of up to about 7 meV per atom, also turned up with some of the other elements, most often Mo and W.", "caveats": ["Spin–orbit coupling, which is left out, may narrow this gap. In our tests on 202 insulators with thallium, pooled over methods from PBE and r²SCAN to hybrids and G₀W₀, it took 0.15 eV off the gap in the median, and up to 1.0."]}, "notes": ["The dispersion term of r²SCAN+D4 can change abruptly with an atom's number of neighbours. As we scaled measured crystals' cells, this put steps of up to 13 meV per atom in the energies of some with Tl. We didn't check this crystal or its elements' references for such a step. One could make its cell and energy wrong."], "structure": {"cell": {"a": 9.357, "c": 9.878}, "sites": [["Tl", "4e", 0, 0, 0.3013], ["Tl", "8h", 0.1112, 0.3128, 0], ["Se", "2a", 0, 0, 0], ["I", "8g", 0.1616, 0.6616, 0.25]], "relaxed_in": "r²SCAN+D4", "starting_structure": "a measured one from the Crystallography Open Database", "before_relaxation": {"space_group": "P4/mnc", "cell": {"a": 9.178, "c": 9.675}, "sites": [["Tl", "4e", 0, 0, 0.3054], ["Tl", "8h", 0.1095, 0.317, 0], ["Se", "2a", 0, 0, 0], ["I", "8g", 0.163, 0.663, 0.25]]}}, "values": {"volume_Å3_per_atom": 39.31, "density_g_per_cm3": 6.96, "formation_energy_eV_per_atom": -0.685, "band_gap_eV": 1.92, "least_direct_gap_eV": 1.92, "magnetic_order": "none"}, "measured": ["Measured at an unlisted temperature: a = 9.178 Å and c = 9.675 Å (Johnsen et al., Journal of the American Chemical Society, 2011; COD 4106340). The relaxed volume is 6.1% larger. In the measured cell, the relaxed fractional coordinates put every atom within 0.05 Å of its measured place."], "notes_on_the_results": {"notes": ["Relaxed Tl₆SeI₄: space group P4/mnc, 22 atoms in the primitive cell, 39.31 Å³ per atom, 6.96 g/cm³", "Neighbours: Tl1 has 1 Se at 2.98 Å and 4 I at 3.55 Å. Tl2 has 1 Se at 3.11 Å, 6 I (2 at 3.55, 2 at 3.56 and 2 at 4.12 Å) and 1 Tl at 4.07 Å. Se has 6 Tl (2 at 2.98 and 4 at 3.11 Å). I has 8 Tl (4 at 3.55, 2 at 3.56 and 2 at 4.12 Å). The shortest Tl–Tl distance is 3.93 Å.", "Formation energy: −0.685 eV per atom, from hcp Tl (space group P6_3/mmc), trigonal Se (space group P3_121) and solid I₂ (space group Cmce).", "Magnetism: no moments survive from a start with parallel spins.", "Band gap (r²SCAN+D4): 1.92 eV, direct, at Γ. Spin–orbit coupling, which is left out, may narrow this gap. In our tests on 202 insulators with thallium, pooled over methods from PBE and r²SCAN to hybrids and G₀W₀, it took 0.15 eV off the gap in the median, and up to 1.0."]}, "run_times": {"this_calculation": ["r²SCAN+D4 single point (22 atoms, 3×3×3 k-mesh, spin-polarised): 36 s on 4 vCPUs (AMD EPYC).", "r²SCAN+D4 relaxation, 2 runs (22 atoms): 13 s (3×3×3 k-mesh, 6 steps) and 13 s (54 k-points, 2 steps) on 16 vCPUs (AMD EPYC).", "r²SCAN+D4 single point with band energies (22 atoms, 3×3×3 k-mesh, bands at 52 k-points): 18 s on 16 vCPUs (AMD EPYC).", "r²SCAN+D4 single point with band energies (22 atoms, 3×3×3 k-mesh, bands at 5 k-points): 21 s on 4 vCPUs (AMD EPYC).", "Together these used 16 vCPU-minutes."]}}